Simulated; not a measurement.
{"material": "amorphous Hf₈₀Fe₂₀", "nominal_atomic_percent": {"Fe": 20.0, "Hf": 80.0}, "how_its_cells_were_made": "The learned potential PET-OMat-S 1.0 cooled 6 melts of about 100 atoms (starting temperature 2300 to 2500 K) at 18 to 20 K/ps, with its pressure corrected to DFT's, to 45% of their starting temperature, and then to 300 K in a few ps. VASP, in r²SCAN at one k-point, with collinear spin from a ferromagnetic start, then relaxed each glass's atoms and volume at 0 K. So fast a quench leaves more disorder than a real glass has, and the composition may really crystallise or unmix.", "cell": "Number 5 of 6. One cell's values scatter about the glass's.", "atoms_in_the_cell": {"Fe": 20, "Hf": 80}, "structure": {"method": "A learned potential's quench, relaxed in r²SCAN by VASP.", "cubic_cell_side_angstrom": 12.58, "positions_angstrom": {"Fe": [[9.96, 6.81, 6.67], [10.21, 11.43, 6.0], [7.39, 3.22, 2.37], [12.57, 4.39, 10.7], [6.47, 11.53, 3.17], [3.68, 0.56, 0.3], [10.37, 4.38, 6.47], [2.47, 12.07, 9.14], [6.42, 7.65, 8.74], [2.69, 8.86, 11.79], [6.12, 7.72, 4.22], [11.62, 10.64, 10.5], [3.01, 2.19, 1.78], [11.99, 0.74, 7.47], [11.15, 6.61, 1.8], [0.08, 8.05, 2.81], [1.53, 8.25, 7.83], [2.3, 11.49, 5.05], [7.35, 2.9, 12.44], [3.43, 4.84, 5.09]], "Hf": [[7.85, 11.13, 0.84], [1.57, 9.08, 4.89], [0.07, 10.79, 2.61], [7.48, 11.82, 6.35], [12.34, 7.23, 6.52], [2.96, 12.3, 2.74], [7.17, 11.0, 9.33], [0.46, 1.15, 1.69], [0.12, 0.32, 10.01], [4.12, 10.84, 10.41], [9.08, 4.22, 10.93], [12.51, 0.2, 4.86], [7.69, 1.21, 4.1], [10.83, 2.52, 8.95], [8.53, 7.14, 0.07], [6.12, 0.41, 11.39], [10.88, 9.11, 4.78], [6.32, 5.48, 1.56], [8.51, 4.1, 4.68], [5.91, 0.93, 1.65], [4.03, 7.44, 6.02], [4.9, 3.28, 12.48], [9.51, 4.59, 1.54], [12.4, 9.02, 12.41], [4.81, 10.81, 0.81], [1.4, 5.95, 4.15], [3.99, 7.16, 2.95], [6.15, 2.94, 9.68], [3.3, 1.34, 10.55], [3.13, 4.6, 2.08], [11.24, 6.18, 11.81], [2.13, 5.57, 7.44], [4.18, 6.88, 12.44], [11.38, 2.54, 12.07], [0.06, 4.11, 1.98], [8.73, 7.08, 9.53], [1.28, 6.51, 0.78], [6.36, 5.65, 10.79], [10.81, 2.42, 3.54], [4.6, 9.94, 4.19], [1.38, 9.88, 9.84], [1.74, 3.35, 12.23], [3.91, 7.76, 9.25], [11.38, 5.38, 8.69], [7.88, 9.64, 4.36], [12.56, 10.65, 7.16], [6.44, 8.54, 1.8], [10.99, 11.81, 0.19], [10.05, 9.13, 1.9], [2.38, 9.25, 1.79], [9.02, 1.46, 1.28], [8.43, 6.83, 3.21], [7.54, 7.0, 6.3], [6.38, 8.83, 11.23], [6.35, 2.62, 6.4], [3.51, 4.71, 10.19], [1.96, 2.54, 4.14], [4.92, 2.8, 3.61], [8.05, 1.29, 8.32], [9.05, 9.37, 7.43], [1.21, 6.74, 10.3], [9.83, 11.83, 3.4], [5.8, 5.29, 4.63], [9.39, 9.76, 11.09], [1.88, 0.68, 6.99], [4.68, 0.26, 5.18], [0.02, 3.34, 6.2], [3.13, 10.43, 7.21], [9.09, 0.91, 11.01], [1.64, 11.56, 12.46], [5.34, 5.4, 7.8], [11.02, 5.69, 4.22], [1.26, 3.01, 9.02], [11.41, 8.46, 9.21], [5.0, 0.29, 8.23], [8.36, 4.44, 7.97], [10.17, 11.9, 8.67], [5.97, 9.46, 7.03], [10.0, 1.6, 6.16], [3.61, 2.99, 6.92]]}}, "density": {"method": "The volume that VASP's r²SCAN gave after the learned potential's quench.", "known_error": "Against 31 measured amorphous metals it was 3% high on average, and its root-mean-square error in a change was 9%.", "g_per_cm3": 12.8}}